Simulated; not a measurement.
{"formula": "C6H9CdCl2N3S", "space_group": "P-1", "property": "refractive index and optical absorption", "method": {"name": "r²SCAN+rVV10 by independent particles, moved to HSE06's gap, without excitons, local fields, phonons or spin–orbit coupling", "program": "dft", "known_error": "In our tests on three crystals of molecules or rare-gas atoms the refractive index was 6 to 9% too high, partly because their relaxed cells are denser than the measured ones."}, "notes": ["Local fields, which are strong in a molecule or a molecular ion, would lower the index most along its bonds, and can halve the birefringence.", "The onsets rest on HSE06's gap, which is too narrow in such crystals, and leave out excitons, which lower a real edge and so take back much of that error, or reverse it. In our two tests, that gap lay 0.3 and 0.4 eV above the measured edge of absorption.", "Coordinates of k are in the reciprocal axes of the conventional cell.", "The remaining notes are on the crystal's structure and ground state.", "In a crystal of molecules, the gap in r²SCAN+rVV10 was typically 35 to 45% narrower than by G₀W₀ in our tests."], "values": {"refractive_index_at_long_wavelengths": 1.8, "electronic_permittivity": 3.23, "refractive_index_at_589_nm": 1.84, "refractive_index_at_589_nm_by_polarisation": {"nearly perpendicular to the bc plane": 1.66, "at 23° from b": 1.92, "at 24° from c": 1.94}, "birefringence_at_long_wavelengths": 0.249, "birefringence_at_589_nm": 0.283, "abbe_number": 23, "onset_of_direct_absorption_at_1_per_μm_eV": 4.27, "onset_above_band_gap_eV": 0.06, "onset_of_direct_absorption_at_10_per_μm_eV": 4.28, "direct_absorption_at_589_nm_per_μm": 0, "efficiency_of_an_ideal_solar_cell_0.5_μm_thick_by_direct_absorption_percent": 0.0}, "structure": {"cell": {"a": 7.62, "b": 8.634, "c": 8.714, "alpha": 89.52, "beta": 110.79, "gamma": 103.81}, "sites": [["Cd", "2i", 0.2157, 0.0948, 0.1886], ["C", "2i", 0.2068, 0.3845, 0.7794], ["C", "2i", 0.2345, 0.3836, 0.6198], ["C", "2i", 0.2369, 0.5052, 0.5181], ["C", "2i", 0.2588, 0.4454, 0.3776], ["C", "2i", 0.2689, 0.5285, 0.2302], ["C", "2i", 0.2672, 0.1021, 0.587], ["N", "2i", 0.2553, 0.2548, 0.5391], ["N", "2i", 0.2684, 0.2947, 0.3903], ["N", "2i", 0.3132, 0.0806, 0.7446], ["H", "2i", 0.0987, 0.279, 0.7872], ["H", "2i", 0.1238, 0.5142, 0.1374], ["H", "2i", 0.1599, 0.4914, 0.7935], ["H", "2i", 0.2264, 0.6239, 0.5439], ["H", "2i", 0.3315, 0.6567, 0.2622], ["H", "2i", 0.329, 0.9707, 0.7822], ["H", "2i", 0.3593, 0.1689, 0.8369], ["H", "2i", 0.3412, 0.3911, 0.8844], ["H", "2i", 0.3538, 0.4794, 0.1747], ["S", "2i", 0.2242, 0.947, 0.4496], ["Cl", "2i", 0.0942, 0.8318, 0.993], ["Cl", "2i", 0.5061, 0.2202, 0.1226]], "relaxed_in": "r²SCAN+rVV10", "starting_structure": "a measured one from the Crystallography Open Database"}, "ground_state": {"method": "r²SCAN+rVV10", "program": "dft", "energy_above_hull_meV_per_atom": 221, "magnetic_order": "none"}, "notes_on_the_results": {"notes": ["Every transition is moved up by 0.81 eV, which makes the least direct gap 4.27 eV, as in HSE06. The band gap in HSE06 is 4.21 eV, and without phonons nothing is absorbed between the two.", "The transition across r²SCAN+rVV10's least direct gap, at a point near k = (0.25, −0.56, 0.36), is weak: its Kane energy 2|p|²/m is 0.24 eV, as a mean over polarisations. The first transition at that point whose mean Kane energy is 1 eV or more lies 1.95 eV higher. But absorption is strong just above that gap, so the transition across the least direct gap doesn't describe the edge.", "The polarisations' onsets lie close together: their spread, from where one reaches 1 per μm to where all do, is 0.05 eV.", "Up to 11 eV, the mean ε₂, smoothed by 0.1 eV, has peaks of 3.0 at 4.9 eV, 2.4 at 6.6 eV, 2.6 at 7.9 eV and 2.8 at 9.0 eV."]}, "run_times": {"this_property": ["HSE06 single point with band energies (44 atoms, 12 k-points, bands at 7 k-points): 19 s on 16 vCPUs (AMD EPYC).", "r²SCAN+rVV10 single point with independent-particle optics (44 atoms, 36 k-points, 206 bands, k·p interpolation between the k-points): 25 s on 16 vCPUs (AMD EPYC).", "r²SCAN+rVV10 single point with independent-particle optics (44 atoms, 36 k-points, 1 k-point for the optics, 65 empty bands): 25 s on 16 vCPUs (AMD EPYC).", "Together these used 18 vCPU-minutes."]}}